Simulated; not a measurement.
{"formula": "Ca3OsO6", "space_group": "P2_1/c", "property": "band gap and magnetic moments under pressure", "method": {"name": "r²SCAN, from cells of slightly less and more volume with the shape and atoms relaxed, at 0 K", "program": "dft", "known_error": "In our tests of r²SCAN on nine mostly stiff crystals without moments, the gap's dE/d ln V was on average 1.0 eV from the measured one and its dE/dP 7 meV per GPa, though a soft crystal's error per GPa can be many times that, and those tests say nothing of a magnet's slopes."}, "notes": ["The slopes leave out spin–orbit coupling, which can change them.", "The remaining notes are on the crystal's structure and ground state.", "The measured crystal that matches it was made under high pressure, and may be only metastable at normal pressure.", "The magnetic orders were compared without spin–orbit coupling, which is strong on Os, and can change which is lowest.", "r²SCAN can choose the wrong magnetic order, or give one to a crystal that really has none."], "caution": "Some of these results are doubtful; see the notes after them.", "structure": {"cell": {"a": 5.531, "b": 5.797, "c": 9.658, "beta": 124.6}, "sites": [["Ca", "2a", 0, 0, 0], ["Ca", "4e", 0.2249, 0.0614, 0.7447], ["Os", "2d", 0.5, 0, 0.5], ["O", "4e", 0.1603, 0.1811, 0.4434], ["O", "4e", 0.2654, 0.7261, 0.4321], ["O", "4e", 0.3889, 0.0478, 0.2745]], "relaxed_in": "r²SCAN", "starting_structure": "a measured one from the Crystallography Open Database"}, "values": {"gap_slope_with_pressure_meV_per_GPa": -2.8, "gap_slope_with_log_volume_eV": 0.36, "least_direct_gap_slope_with_log_volume_eV": 0.3, "log_moment_slope_with_log_volume": 0.13, "hydrostatic_bulk_modulus_GPa": 130}, "ground_state": {"method": "r²SCAN", "program": "dft", "energy_above_hull_meV_per_atom": 0, "band_gap_eV": 0.21, "band_gap_with_spin_orbit_eV": 0.17, "magnetic_order": "antiferromagnetic"}, "notes_on_the_results": {"notes": ["With 1% less and more volume (steps of 0.01 in ln V), and the shape and atoms relaxed, in the same magnetic order, the pressure changes by +1.34 and −1.27 GPa, which is a bulk modulus of 130 GPa. Each 1% of volume changes a by 0.36%, b by 0.26% and c by 0.42%, and the angles too.", "The r²SCAN gap changes by −3 meV when squeezed and by +4 meV when stretched, so dE/d ln V is 0.36 eV and dE/dP is −2.8 meV per GPa.", "The least direct gap changes by −3 meV when squeezed and by +3 meV when stretched, so its dE/d ln V is 0.30 eV and its dE/dP is −2.3 meV per GPa.", "The integral of the spin density's size, which is 0.21 μB per atom, changes by −0.13% when squeezed and by +0.13% when stretched, so d ln m/d ln V is 0.13.", "A slope of under 1 eV in the volume is within the method's error, so even its sign is unsure.", "The remaining notes are on the crystal's structure and ground state.", "The ground state's band edges weren't searched for again with spin–orbit coupling, so its gap with that may be too wide.", "Without a U, the gap in r²SCAN of a compound with moments on an open d shell can be several times too narrow."]}, "run_times": {"this_property": ["r²SCAN relaxation in a fixed cell, 9 runs (40 atoms, 80 k-points, spin-polarised): from 38 s (1 step) to 2.1 min (5 steps) on 16 vCPUs (AMD EPYC), summing to 10 min.", "r²SCAN single point with band energies, 3 runs (40 atoms, 80 k-points, bands at 109 k-points, spin-polarised): 92 s to 1.9 min each on 16 vCPUs (AMD EPYC), summing to 5.1 min.", "Together these used 4.2 vCPU-hours."]}}